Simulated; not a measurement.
{"formula": "Na2CaGe", "space_group": "Pmmn", "property": "refractive index and optical absorption", "method": {"name": "r²SCAN by independent particles, moved to HSE06's gap, without excitons, local fields, phonons or spin–orbit coupling", "program": "dft", "known_error": "In our tests on 54 crystals with direct gaps over 1.2 eV, it missed the refractive index measured below the gap by 3% on average, while Abbe numbers were about a quarter too high, and absorption near the edge was often only half the measured."}, "notes": ["Coordinates of k are in the reciprocal axes of the conventional cell."], "caution": "The crystal's structure or ground state is in some doubt; see the notes after the results.", "structure": {"origin_choice": 2, "cell": {"a": 5.085, "b": 5.945, "c": 6.989}, "sites": [["Na", "4e", 0.25, 0.0054, 0.1169], ["Ca", "2a", 0.25, 0.25, 0.5497], ["Ge", "2b", 0.25, 0.75, 0.7153]], "relaxed_in": "r²SCAN", "starting_structure": "a calculated one from the Alexandria database"}, "values": {"refractive_index_at_long_wavelengths": 4.12, "electronic_permittivity": 17.0, "refractive_index_at_589_nm": 3.15, "refractive_index_at_589_nm_by_polarisation": {"along a": 3.77, "along b": 3.43, "along c": 2.59}, "birefringence_at_long_wavelengths": 0.155, "birefringence_at_589_nm": 1.182, "abbe_number": null, "onset_of_direct_absorption_at_1_per_μm_eV": 0.49, "onset_above_band_gap_eV": 0.35, "onset_of_direct_absorption_at_10_per_μm_eV": 1.11, "direct_absorption_at_589_nm_per_μm": 57, "efficiency_of_an_ideal_solar_cell_0.5_μm_thick_by_direct_absorption_percent": 0.4}, "ground_state": {"method": "r²SCAN", "program": "dft", "energy_above_hull_meV_per_atom": 69, "magnetic_order": "none"}, "notes_on_the_results": {"notes": ["The least direct gap is 0.27 eV, as in HSE06. The band gap in HSE06 is 0.14 eV, and without phonons nothing is absorbed between the two.", "The transition across r²SCAN's least direct gap, at a point near k = (0, 0, 0.07), is allowed: its Kane energy 2|p|²/m is 1.53 eV, as a mean over polarisations (4.6 along a, 0.00 along b and 0.00 along c).", "Some polarisation reaches 1 per μm at 0.27 eV, and at 0.76 eV all of them do, a spread of 0.49 eV. By axis, it is first reached at 0.27 eV along a, 0.54 eV along b and 0.76 eV along c.", "Up to 7 eV, the mean ε₂, smoothed by 0.1 eV, has a peak of 28 at 1.8 eV.", "Light of 589 nm lies above the direct gap, so the index there is the real part of a complex one, which we haven't tested and which can change fast with the wavelength. The mean index doesn't rise from 656 nm to 486, where it is 4.02 and 2.37, so it has no Abbe number.", "Sunlight (AM1.5G) offers 69.0 mA/cm² above the band gap of 0.14 eV, of which a film 500 nm thick on a mirror, with no reflection at its front, absorbs 65.8 by direct transitions. With only the radiative loss of a perfect absorber with that gap, a film's efficiency would be 0.4%.", "The onsets share the error of HSE06's gap. In our tests on 27 semiconductors to which it gave under 1 eV, HSE06 missed the measured gap by 0.2 eV on average.", "The remaining notes are on the crystal's structure and ground state.", "In r²SCAN, a gap as narrow as this crystal's is often half the real one, or less."]}, "run_times": {"this_property": ["HSE06 single point with band energies, 4 runs (8 atoms, 72 k-points): from 20 s (bands at 4 k-points) to 33 s (bands at 5 k-points) on 16 vCPUs (Intel Xeon), summing to 1.8 min.", "r²SCAN single point with independent-particle optics (8 atoms, 160 k-points, 80-point k-mesh for the optics, 91 bands, k·p interpolation between the k-points): 66 s on 4 vCPUs (Intel Xeon).", "r²SCAN single point with independent-particle optics (8 atoms, 160 k-points, 1 k-point for the optics, 21 empty bands): 25 s on 4 vCPUs (Intel Xeon).", "Together these used 35 vCPU-minutes."]}}